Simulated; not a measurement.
{"material": "amorphous Sc₀.₈Ta₀.₂O₁.₇ on InSb", "family": "amorphous insulators on silicon, germanium and other cubic channels", "design": {"channel": "InSb", "host": "Sc", "guest": "Ta", "share": 0.2, "nitrogen": 0}, "what": "one periodic stack of amorphous Sc₀.₈Ta₀.₂O₁.₇ and InSb(001), with two interfaces", "formula": "In48Sc53Ta13O124Sb40", "method": "A stack is periodic, with two abrupt interfaces on InSb(001), and has no native oxide, interlayer, hydrogen or fixed charge. Both of the channel's faces end in In. The insulator has just enough extra anions to take the electrons of the faces' cut bonds. The insulator was melted and quenched between the faces by the learned potential PET-MAD, with every mass set to 25 u, under restraints that keep the channel whole, its back bonds free of anions, the anions apart and the film unpolarised. Then r²SCAN relaxed it for up to about eight steps at one k-point, with the channel's inner planes held, and lined up the two sides by the potentials at their atoms. The insulator's edges are medians over 6 cells of the glass alone, which PET-MAD quenched and r²SCAN relaxed. They are from PBE0 with 1/ε∞ of exact exchange, in one snapshot of PET-MAD's zero-point and 300 K vibrations. The channel's edges are HSE06's at r²SCAN's lattice, with the valence edge raised as spin–orbit coupling raises r²SCAN's. The code is our DFT code, but for the channel's lattice and spin–orbit shift and the glass's ε∞, which are VASP's.", "check_against_measurements": {"summary": "This method failed its check, against internal photoemission from one group on 12 channels and photoemission from seven groups on silicon. Between channels, a change in the insulator's conduction edge over the channel's valence edge was 0.68 eV off (root mean square), where 0.5 was allowed and predicting no change gives 0.70. A change of insulator was 0.69 eV off for electrons, against 0.64, and 0.87 for holes, against 0.92. Without silica, both were about twice as far off as predicting no change. Against internal photoemission, the conduction edges of insulators other than silica lay 0.5 eV too low on silicon, on average, and 0.5 eV too high on germanium. Barriers for holes were 0.7 eV too high on average, and Al₂O₃'s and HfO₂'s on silicon 0.9 to 2.3 eV too high. Nine of the alloy channels weren't compared, SiGe among them. The channel's gap, which the barrier for electrons subtracts, is unchecked, as are the density, the permittivity and the bonds.", "properties": {}}, "caveats": ["The potential feels no long-range field, and it sets where the ions near the interface end up, and so the interface's dipole. Melting eight pairs again in r²SCAN moved their mean barriers by up to 0.7 eV, and the standard errors leave that out.", "A stack has a gap if r²SCAN gives it over 0.3 eV at its one k-point. The others are averaged in, and the mean is unsound if they are the majority.", "By our own rule, a cell is partly crystallised if its cations' strongest Bragg peak is over half a perfect crystal's. Glassy ones have 0.15 to 0.4 of it, and some lie between.", "The hybrid's gaps of these glasses can miss those of real films by about 2 eV either way. Silica's is 9.9 eV against a measured 8.9 (Afanas'ev and Stesmans, 2000)."], "caution": "Some of these results are doubtful; see the notes after them.", "this_stack": {"electron_barrier_ev": 3.325, "hole_barrier_ev": 2.431, "r2scan_gap_at_one_k_point_ev": 0.909}, "mean_of_all_stacks": {"electron_barrier_ev": 3.161, "hole_barrier_ev": 2.598, "percent_with_a_gap": 100.0}, "partly_crystallised": false, "strongest_bragg_peak_of_the_cations": 0.264, "mean_atom_of_the_channel_faces": {"bonds_to_insulator_anions": 2.312, "bonds_to_insulator_cations": 0.312, "bonds_along_the_face": 0.0, "share_with_under_four_bonds": 0.062}, "largest_force_left_ev_angstrom": 0.449, "quench_ps": 13.8, "structure_from_learned_potential": {"lattice_angstrom": [[13.113, 0.0, 0.0], [0.0, 13.113, 0.0], [0.0, 0.0, 33.555]], "sites_fractional": [["In", 0.0001, 0.0096, 0.4813], ["In", 0.2752, 0.299, 0.4761], ["In", 0.9409, 0.4719, 0.4969], ["In", 0.2565, 0.7524, 0.4856], ["In", 0.5546, 0.0323, 0.5057], ["In", 0.7523, 0.2431, 0.5009], ["In", 0.4792, 0.4644, 0.4745], ["In", 0.7387, 0.726, 0.4958], ["Sb", 0.1023, 0.3858, 0.4422], ["Sb", 0.3896, 0.1264, 0.4486], ["Sb", 0.131, 0.881, 0.4387], ["Sb", 0.3767, 0.6264, 0.4369], ["Sb", 0.637, 0.3584, 0.4368], ["Sb", 0.8612, 0.1298, 0.4401], ["Sb", 0.6221, 0.8755, 0.4489], ["Sb", 0.8687, 0.6212, 0.4401], ["In", 0.9977, 0.249, 0.391], ["In", 0.2608, 0.0127, 0.3926], ["In", 0.9985, 0.7476, 0.3923], ["In", 0.2434, 0.498, 0.3914], ["In", 0.4989, 0.2464, 0.3907], ["In", 0.7422, 0.992, 0.3925], ["In", 0.5063, 0.7568, 0.3919], ["In", 0.7469, 0.4992, 0.3903], ["Sb", 0.125, 0.125, 0.3419], ["Sb", 0.375, 0.375, 0.3419], ["Sb", 0.125, 0.625, 0.3419], ["Sb", 0.375, 0.875, 0.3419], ["Sb", 0.625, 0.125, 0.3419], ["Sb", 0.875, 0.375, 0.3419], ["Sb", 0.625, 0.625, 0.3419], ["Sb", 0.875, 0.875, 0.3419], ["In", 0.0, 0.0, 0.2931], ["In", 0.25, 0.25, 0.2931], ["In", 0.0, 0.5, 0.2931], ["In", 0.25, 0.75, 0.2931], ["In", 0.5, 0.0, 0.2931], ["In", 0.75, 0.25, 0.2931], ["In", 0.5, 0.5, 0.2931], ["In", 0.75, 0.75, 0.2931], ["Sb", 0.125, 0.375, 0.2442], ["Sb", 0.375, 0.125, 0.2442], ["Sb", 0.125, 0.875, 0.2442], ["Sb", 0.375, 0.625, 0.2442], ["Sb", 0.625, 0.375, 0.2442], ["Sb", 0.875, 0.125, 0.2442], ["Sb", 0.625, 0.875, 0.2442], ["Sb", 0.875, 0.625, 0.2442], ["In", 0.0, 0.25, 0.1954], ["In", 0.25, 0.0, 0.1954], ["In", 0.0, 0.75, 0.1954], ["In", 0.25, 0.5, 0.1954], ["In", 0.5, 0.25, 0.1954], ["In", 0.75, 0.0, 0.1954], ["In", 0.5, 0.75, 0.1954], ["In", 0.75, 0.5, 0.1954], ["Sb", 0.125, 0.125, 0.1465], ["Sb", 0.375, 0.375, 0.1465], ["Sb", 0.125, 0.625, 0.1465], ["Sb", 0.375, 0.875, 0.1465], ["Sb", 0.625, 0.125, 0.1465], ["Sb", 0.875, 0.375, 0.1465], ["Sb", 0.625, 0.625, 0.1465], ["Sb", 0.875, 0.875, 0.1465], ["In", 0.9915, 0.0071, 0.0976], ["In", 0.2449, 0.258, 0.0965], ["In", 0.005, 0.4958, 0.0936], ["In", 0.2559, 0.7426, 0.0979], ["In", 0.4986, 0.0026, 0.0992], ["In", 0.7452, 0.2613, 0.0947], ["In", 0.5059, 0.4942, 0.0956], ["In", 0.7515, 0.7509, 0.0957], ["Sb", 0.1161, 0.3592, 0.0398], ["Sb", 0.4034, 0.1572, 0.0533], ["Sb", 0.1243, 0.8764, 0.0549], ["Sb", 0.3663, 0.6048, 0.0491], ["Sb", 0.6277, 0.3821, 0.0381], ["Sb", 0.872, 0.1369, 0.0451], ["Sb", 0.6133, 0.8746, 0.0486], ["Sb", 0.8892, 0.6377, 0.0437], ["In", 0.0153, 0.2033, 0.9817], ["In", 0.2636, 0.023, 0.0257], ["In", 0.992, 0.7926, 0.9938], ["In", 0.2635, 0.4606, 0.9925], ["In", 0.5006, 0.2547, 0.9836], ["In", 0.7011, 0.0453, 0.0085], ["In", 0.5012, 0.7219, 0.0035], ["In", 0.7364, 0.5442, 0.9955], ["O", 0.3764, 0.3548, 0.7729], ["Sc", 0.3364, 0.8079, 0.7438], ["Sc", 0.0919, 0.8128, 0.8886], ["O", 0.739, 0.9642, 0.9551], ["O", 0.9498, 0.6095, 0.5309], ["O", 0.1498, 0.1027, 0.9913], ["O", 0.6748, 0.5831, 0.5145], ["Sc", 0.5331, 0.4549, 0.8412], ["O", 0.4482, 0.3612, 0.6017], ["Sc", 0.1337, 0.017, 0.7533], ["O", 0.5516, 0.9205, 0.9252], ["Ta", 0.4594, 0.0561, 0.6124], ["Sc", 0.2455, 0.0589, 0.8621], ["Sc", 0.1704, 0.6126, 0.7268], ["O", 0.1457, 0.2992, 0.7933], ["Sc", 0.3794, 0.3953, 0.9196], ["Sc", 0.8116, 0.3914, 0.7936], ["O", 0.2036, 0.4469, 0.8483], ["O", 0.2328, 0.5154, 0.7724], ["O", 0.9902, 0.338, 0.9383], ["Sc", 0.6218, 0.2114, 0.793], ["O", 0.6772, 0.3821, 0.5812], ["Sc", 0.3637, 0.4661, 0.5675], ["O", 0.7398, 0.1919, 0.8322], ["Sc", 0.0596, 0.7602, 0.7795], ["Sc", 0.5656, 0.682, 0.6165], ["O", 0.9393, 0.4853, 0.7986], ["O", 0.156, 0.63, 0.6673], ["O", 0.1254, 0.0655, 0.8193], ["O", 0.6153, 0.7851, 0.8131], ["O", 0.5246, 0.6149, 0.758], ["O", 0.86, 0.7067, 0.6384], ["Sc", 0.4792, 0.4409, 0.6584], ["O", 0.8615, 0.3746, 0.7286], ["O", 0.4287, 0.2496, 0.9275], ["O", 0.8092, 0.6108, 0.8514], ["O", 0.2346, 0.9109, 0.8945], ["Ta", 0.6286, 0.5125, 0.5586], ["O", 0.4603, 0.9832, 0.5523], ["O", 0.6434, 0.7994, 0.644], ["O", 0.4878, 0.1584, 0.8174], ["O", 0.2866, 0.9705, 0.966], ["Sc", 0.7138, 0.806, 0.9534], ["Ta", 0.4224, 0.2692, 0.7302], ["O", 0.3269, 0.974, 0.8242], ["O", 0.0813, 0.4245, 0.6389], ["Sc", 0.1111, 0.3863, 0.8958], ["Sc", 0.0964, 0.3421, 0.5905], ["O", 0.5928, 0.9757, 0.6154], ["Sc", 0.9036, 0.2076, 0.7428], ["O", 0.4041, 0.7635, 0.9524], ["O", 0.9889, 0.4842, 0.881], ["Sc", 0.8399, 0.0255, 0.6629], ["Sc", 0.9969, 0.6643, 0.6628], ["O", 0.1665, 0.2199, 0.63], ["O", 0.3566, 0.1475, 0.5951], ["Sc", 0.5844, 0.843, 0.8717], ["O", 0.9286, 0.2812, 0.7956], ["O", 0.9985, 0.2437, 0.6925], ["Ta", 0.1464, 0.0039, 0.9476], ["Sc", 0.9196, 0.1119, 0.579], ["Sc", 0.7455, 0.3114, 0.6898], ["O", 0.0335, 0.6548, 0.5991], ["Sc", 0.6838, 0.1006, 0.7217], ["Sc", 0.285, 0.3298, 0.8211], ["Sc", 0.8685, 0.653, 0.5809], ["O", 0.6887, 0.595, 0.6013], ["Sc", 0.2523, 0.5866, 0.8266], ["O", 0.9148, 0.5434, 0.6804], ["O", 0.4859, 0.4328, 0.7188], ["O", 0.9285, 0.1023, 0.8337], ["Sc", 0.6848, 0.0922, 0.5836], ["Sc", 0.3921, 0.517, 0.7558], ["O", 0.0165, 0.9111, 0.7646], ["O", 0.6191, 0.441, 0.8902], ["O", 0.1419, 0.669, 0.5105], ["Sc", 0.5306, 0.9089, 0.6727], ["O", 0.8196, 0.389, 0.8589], ["O", 0.979, 0.9169, 0.8822], ["Sc", 0.3946, 0.9171, 0.9225], ["O", 0.6784, 0.7451, 0.9011], ["O", 0.6516, 0.9764, 0.8568], ["O", 0.5516, 0.2078, 0.7348], ["O", 0.7512, 0.7992, 0.7501], ["Ta", 0.4459, 0.1881, 0.8727], ["Sc", 0.841, 0.3511, 0.5843], ["O", 0.4007, 0.0599, 0.8927], ["O", 0.9757, 0.0739, 0.6369], ["O", 0.0707, 0.2644, 0.8649], ["O", 0.9724, 0.2581, 0.5883], ["O", 0.7417, 0.2358, 0.7485], ["O", 0.4743, 0.9067, 0.7634], ["Sc", 0.6903, 0.3038, 0.8758], ["O", 0.7917, 0.1939, 0.5631], ["O", 0.4293, 0.8137, 0.8735], ["O", 0.2278, 0.5686, 0.5755], ["O", 0.3462, 0.4128, 0.5088], ["O", 0.6729, 0.0493, 0.7828], ["O", 0.9918, 0.0522, 0.9545], ["O", 0.1189, 0.8386, 0.8294], ["O", 0.0676, 0.4497, 0.5449], ["O", 0.4246, 0.3468, 0.8605], ["Sc", 0.9151, 0.5668, 0.7443], ["Sc", 0.3878, 0.0281, 0.7752], ["O", 0.3378, 0.8029, 0.5336], ["Sc", 0.691, 0.5859, 0.8883], ["O", 0.642, 0.9522, 0.7101], ["Ta", 0.0917, 0.5949, 0.5527], ["Ta", 0.3308, 0.6629, 0.922], ["O", 0.464, 0.051, 0.6677], ["Sc", 0.974, 0.4021, 0.684], ["O", 0.7838, 0.7672, 0.5532], ["Sc", 0.0936, 0.444, 0.7874], ["Ta", 0.7721, 0.0509, 0.8364], ["O", 0.842, 0.9415, 0.8083], ["O", 0.56, 0.1696, 0.6026], ["O", 0.3474, 0.5129, 0.6445], ["Sc", 0.89, 0.9655, 0.9278], ["Sc", 0.2937, 0.8344, 0.8422], ["Ta", 0.0387, 0.1986, 0.8167], ["O", 0.2303, 0.3958, 0.9323], ["O", 0.7546, 0.5454, 0.7667], ["Sc", 0.5567, 0.2898, 0.5665], ["O", 0.7416, 0.1573, 0.6698], ["O", 0.8034, 0.0055, 0.6049], ["Ta", 0.8719, 0.4012, 0.9122], ["O", 0.2476, 0.6046, 0.9586], ["O", 0.6043, 0.1283, 0.9712], ["O", 0.3455, 0.7335, 0.801], ["O", 0.5017, 0.5642, 0.5765], ["O", 0.4229, 0.8044, 0.6926], ["O", 0.383, 0.9257, 0.616], ["O", 0.8007, 0.5153, 0.9353], ["O", 0.8567, 0.5032, 0.5929], ["O", 0.2422, 0.6958, 0.8777], ["O", 0.4111, 0.4044, 0.978], ["O", 0.8421, 0.368, 0.5208], ["Sc", 0.6942, 0.8737, 0.5831], ["Sc", 0.7596, 0.7691, 0.6814], ["Sc", 0.2019, 0.5204, 0.6318], ["O", 0.4055, 0.5413, 0.8174], ["O", 0.0327, 0.1377, 0.7605], ["O", 0.6788, 0.9832, 0.5415], ["O", 0.6558, 0.4302, 0.6753], ["O", 0.1547, 0.0961, 0.9078], ["Sc", 0.6204, 0.5455, 0.7192], ["O", 0.861, 0.8873, 0.6862], ["Sc", 0.9986, 0.9629, 0.8268], ["O", 0.3276, 0.6282, 0.7206], ["Ta", 0.9562, 0.5996, 0.8438], ["Ta", 0.4272, 0.8418, 0.573], ["O", 0.2713, 0.9498, 0.7492], ["O", 0.1863, 0.7519, 0.7494], ["Sc", 0.385, 0.6672, 0.6681], ["O", 0.3853, 0.2992, 0.6767], ["O", 0.5645, 0.7923, 0.5666], ["O", 0.2495, 0.3747, 0.5894], ["O", 0.8448, 0.0606, 0.7261], ["O", 0.7973, 0.0556, 0.8925], ["O", 0.0065, 0.6848, 0.724], ["O", 0.3, 0.1992, 0.8507], ["Sc", 0.6248, 0.9, 0.7698], ["O", 0.5902, 0.1837, 0.8879], ["O", 0.0903, 0.6117, 0.8123], ["Ta", 0.0757, 0.1511, 0.663], ["O", 0.8669, 0.819, 0.957], ["O", 0.9953, 0.0474, 0.5379], ["O", 0.4161, 0.731, 0.6124], ["O", 0.4093, 0.5555, 0.9057], ["Sc", 0.78, 0.5219, 0.6479], ["O", 0.522, 0.5961, 0.6663], ["O", 0.7812, 0.2999, 0.9254], ["O", 0.9999, 0.6943, 0.8802], ["O", 0.6362, 0.3583, 0.8141], ["Sc", 0.3217, 0.2701, 0.6224], ["Sc", 0.8654, 0.9144, 0.7461], ["Sc", 0.641, 0.0487, 0.9179], ["O", 0.6481, 0.6769, 0.9798], ["O", 0.8416, 0.365, 0.6483], ["Sc", 0.7466, 0.68, 0.7974], ["O", 0.9096, 0.6887, 0.7947], ["O", 0.0865, 0.8626, 0.9486], ["O", 0.5394, 0.4155, 0.5294], ["O", 0.7251, 0.6238, 0.6912], ["O", 0.6023, 0.5969, 0.8399], ["Sc", 0.4937, 0.6792, 0.8094], ["O", 0.0559, 0.4813, 0.7315], ["O", 0.1395, 0.0614, 0.6953], ["O", 0.6077, 0.184, 0.5234], ["O", 0.3436, 0.1603, 0.7445]]}, "structure_after_r2scan": {"lattice_angstrom": [[13.113, 0.0, 0.0], [0.0, 13.113, 0.0], [0.0, 0.0, 33.555]], "sites_fractional": [["In", 0.0116, 0.0102, 0.4804], ["In", 0.2693, 0.3, 0.499], ["In", 0.944, 0.465, 0.4945], ["In", 0.2612, 0.7468, 0.4927], ["In", 0.5467, 0.0248, 0.5055], ["In", 0.7549, 0.2422, 0.4973], ["In", 0.4828, 0.4645, 0.4747], ["In", 0.7371, 0.7189, 0.4906], ["Sb", 0.1125, 0.3779, 0.4463], ["Sb", 0.3835, 0.1326, 0.4547], ["Sb", 0.1361, 0.8704, 0.4416], ["Sb", 0.3765, 0.6272, 0.439], ["Sb", 0.636, 0.3572, 0.4352], ["Sb", 0.8671, 0.1252, 0.4395], ["Sb", 0.6191, 0.8711, 0.4473], ["Sb", 0.8723, 0.617, 0.4386], ["In", 0.0022, 0.2505, 0.3922], ["In", 0.2603, 0.0113, 0.3954], ["In", 0.9995, 0.7479, 0.3922], ["In", 0.2431, 0.4966, 0.3933], ["In", 0.4931, 0.2418, 0.3923], ["In", 0.7417, 0.9904, 0.3929], ["In", 0.5028, 0.7542, 0.3915], ["In", 0.7468, 0.4987, 0.3895], ["Sb", 0.125, 0.125, 0.3419], ["Sb", 0.375, 0.375, 0.3419], ["Sb", 0.125, 0.625, 0.3419], ["Sb", 0.375, 0.875, 0.3419], ["Sb", 0.625, 0.125, 0.3419], ["Sb", 0.875, 0.375, 0.3419], ["Sb", 0.625, 0.625, 0.3419], ["Sb", 0.875, 0.875, 0.3419], ["In", 0.0, 0.0, 0.2931], ["In", 0.25, 0.25, 0.2931], ["In", 0.0, 0.5, 0.2931], ["In", 0.25, 0.75, 0.2931], ["In", 0.5, 0.0, 0.2931], ["In", 0.75, 0.25, 0.2931], ["In", 0.5, 0.5, 0.2931], ["In", 0.75, 0.75, 0.2931], ["Sb", 0.125, 0.375, 0.2442], ["Sb", 0.375, 0.125, 0.2442], ["Sb", 0.125, 0.875, 0.2442], ["Sb", 0.375, 0.625, 0.2442], ["Sb", 0.625, 0.375, 0.2442], ["Sb", 0.875, 0.125, 0.2442], ["Sb", 0.625, 0.875, 0.2442], ["Sb", 0.875, 0.625, 0.2442], ["In", 0.0, 0.25, 0.1954], ["In", 0.25, 0.0, 0.1954], ["In", 0.0, 0.75, 0.1954], ["In", 0.25, 0.5, 0.1954], ["In", 0.5, 0.25, 0.1954], ["In", 0.75, 0.0, 0.1954], ["In", 0.5, 0.75, 0.1954], ["In", 0.75, 0.5, 0.1954], ["Sb", 0.125, 0.125, 0.1465], ["Sb", 0.375, 0.375, 0.1465], ["Sb", 0.125, 0.625, 0.1465], ["Sb", 0.375, 0.875, 0.1465], ["Sb", 0.625, 0.125, 0.1465], ["Sb", 0.875, 0.375, 0.1465], ["Sb", 0.625, 0.625, 0.1465], ["Sb", 0.875, 0.875, 0.1465], ["In", 0.9917, 0.0057, 0.097], ["In", 0.2426, 0.2596, 0.0958], ["In", 0.0063, 0.4937, 0.0934], ["In", 0.2545, 0.7427, 0.0974], ["In", 0.498, 0.0019, 0.099], ["In", 0.7453, 0.2612, 0.0934], ["In", 0.5032, 0.4951, 0.0951], ["In", 0.7524, 0.749, 0.0953], ["Sb", 0.1101, 0.3543, 0.0384], ["Sb", 0.3969, 0.1512, 0.0516], ["Sb", 0.1191, 0.8725, 0.0527], ["Sb", 0.3586, 0.5996, 0.0479], ["Sb", 0.6187, 0.3739, 0.0372], ["Sb", 0.8642, 0.128, 0.0429], ["Sb", 0.6075, 0.8681, 0.0483], ["Sb", 0.8851, 0.6301, 0.0426], ["In", 0.0028, 0.1923, 0.9802], ["In", 0.2533, 0.0212, 0.0227], ["In", 0.9839, 0.7843, 0.9929], ["In", 0.2581, 0.4532, 0.9891], ["In", 0.4908, 0.2416, 0.9809], ["In", 0.6926, 0.0342, 0.0054], ["In", 0.4949, 0.716, 0.0034], ["In", 0.7301, 0.5329, 0.9958], ["O", 0.3582, 0.3363, 0.7679], ["Sc", 0.3143, 0.8064, 0.7461], ["Sc", 0.0806, 0.796, 0.8875], ["O", 0.7249, 0.9468, 0.9529], ["O", 0.951, 0.6023, 0.5303], ["O", 0.1394, 0.0983, 0.987], ["O", 0.6697, 0.582, 0.5122], ["Sc", 0.5191, 0.4356, 0.8384], ["O", 0.4442, 0.3398, 0.5964], ["Sc", 0.1207, 0.0063, 0.7514], ["O", 0.5362, 0.9094, 0.9195], ["Ta", 0.4995, 0.0432, 0.6205], ["Sc", 0.2358, 0.0366, 0.8579], ["Sc", 0.1465, 0.5931, 0.726], ["O", 0.1307, 0.2814, 0.7907], ["Sc", 0.3712, 0.3827, 0.9167], ["Sc", 0.7992, 0.3781, 0.7918], ["O", 0.1884, 0.4256, 0.8456], ["O", 0.2173, 0.5005, 0.7714], ["O", 0.9772, 0.3219, 0.9371], ["Sc", 0.613, 0.1949, 0.7892], ["O", 0.6803, 0.377, 0.5829], ["Sc", 0.3542, 0.4581, 0.5715], ["O", 0.7297, 0.1774, 0.8296], ["Sc", 0.0463, 0.7431, 0.779], ["Sc", 0.5657, 0.6673, 0.6173], ["O", 0.9248, 0.4735, 0.7975], ["O", 0.1272, 0.6229, 0.6672], ["O", 0.1133, 0.0488, 0.8167], ["O", 0.598, 0.765, 0.8102], ["O", 0.4986, 0.5928, 0.7508], ["O", 0.8376, 0.6965, 0.6373], ["Sc", 0.4772, 0.4146, 0.6538], ["O", 0.8483, 0.3748, 0.727], ["O", 0.4201, 0.2347, 0.9239], ["O", 0.7968, 0.5939, 0.8523], ["O", 0.2278, 0.8902, 0.8927], ["Ta", 0.6296, 0.503, 0.5553], ["O", 0.476, 0.9727, 0.5598], ["O", 0.6065, 0.7751, 0.6579], ["O", 0.4764, 0.1372, 0.8138], ["O", 0.2739, 0.9622, 0.964], ["Sc", 0.708, 0.788, 0.9515], ["Ta", 0.4133, 0.2542, 0.7247], ["O", 0.3248, 0.9493, 0.8217], ["O", 0.094, 0.4001, 0.6438], ["Sc", 0.099, 0.3708, 0.8945], ["Sc", 0.1067, 0.3405, 0.5877], ["O", 0.632, 0.9731, 0.6131], ["Sc", 0.8909, 0.1881, 0.7399], ["O", 0.4013, 0.7532, 0.9524], ["O", 0.9756, 0.4657, 0.8797], ["Sc", 0.8336, 0.0115, 0.6575], ["Sc", 0.9777, 0.6651, 0.6625], ["O", 0.1712, 0.2092, 0.6289], ["O", 0.3759, 0.1092, 0.6059], ["Sc", 0.5694, 0.8218, 0.87], ["O", 0.9165, 0.2662, 0.7931], ["O", 0.9906, 0.2345, 0.6927], ["Ta", 0.1322, 0.9925, 0.9454], ["Sc", 0.9321, 0.1102, 0.5769], ["Sc", 0.7397, 0.297, 0.6868], ["O", 0.0178, 0.6539, 0.6004], ["Sc", 0.6656, 0.0811, 0.7152], ["Sc", 0.2709, 0.309, 0.8171], ["Sc", 0.8599, 0.6465, 0.5795], ["O", 0.6885, 0.5869, 0.5991], ["Sc", 0.2389, 0.5636, 0.8262], ["O", 0.9106, 0.5324, 0.6763], ["O", 0.4733, 0.4083, 0.7151], ["O", 0.9167, 0.0855, 0.8328], ["Sc", 0.6976, 0.0887, 0.5752], ["Sc", 0.371, 0.4905, 0.7507], ["O", 0.0071, 0.8947, 0.7627], ["O", 0.6016, 0.4203, 0.8881], ["O", 0.1605, 0.6584, 0.5245], ["Sc", 0.5102, 0.8809, 0.6867], ["O", 0.8044, 0.3749, 0.8571], ["O", 0.9662, 0.8988, 0.88], ["Sc", 0.3796, 0.9033, 0.9217], ["O", 0.6613, 0.7249, 0.9], ["O", 0.6438, 0.9513, 0.8509], ["O", 0.5422, 0.196, 0.7324], ["O", 0.747, 0.7784, 0.7508], ["Ta", 0.4322, 0.1714, 0.8697], ["Sc", 0.8468, 0.3457, 0.5818], ["O", 0.3846, 0.0454, 0.8904], ["O", 0.9739, 0.0679, 0.6365], ["O", 0.0576, 0.2491, 0.8629], ["O", 0.9814, 0.2567, 0.5906], ["O", 0.7327, 0.2214, 0.7444], ["O", 0.473, 0.9064, 0.7531], ["Sc", 0.6785, 0.2861, 0.8736], ["O", 0.8056, 0.1915, 0.5589], ["O", 0.413, 0.7828, 0.8759], ["O", 0.1979, 0.5135, 0.5858], ["O", 0.3557, 0.4314, 0.5108], ["O", 0.6646, 0.0396, 0.7798], ["O", 0.9801, 0.0369, 0.9526], ["O", 0.1091, 0.8214, 0.8284], ["O", 0.0512, 0.4376, 0.5448], ["O", 0.4078, 0.3277, 0.8568], ["Sc", 0.893, 0.5428, 0.7395], ["Sc", 0.3853, 0.0229, 0.7748], ["O", 0.3443, 0.8059, 0.5392], ["Sc", 0.6747, 0.5651, 0.8864], ["O", 0.6512, 0.9246, 0.7128], ["Ta", 0.0802, 0.5832, 0.5578], ["Ta", 0.336, 0.6537, 0.917], ["O", 0.5095, 0.0426, 0.6765], ["Sc", 0.9691, 0.3901, 0.6811], ["O", 0.7872, 0.7597, 0.5475], ["Sc", 0.0768, 0.4279, 0.7872], ["Ta", 0.7614, 0.0362, 0.8335], ["O", 0.8307, 0.9284, 0.8044], ["O", 0.579, 0.1629, 0.6032], ["O", 0.3521, 0.49, 0.6328], ["Sc", 0.8771, 0.9505, 0.9253], ["Sc", 0.2835, 0.8126, 0.8417], ["Ta", 0.025, 0.183, 0.815], ["O", 0.2215, 0.3845, 0.9295], ["O", 0.742, 0.5313, 0.7682], ["Sc", 0.5655, 0.2819, 0.5651], ["O", 0.7393, 0.1427, 0.6675], ["O", 0.82, 0.0002, 0.5962], ["Ta", 0.859, 0.3854, 0.9103], ["O", 0.2547, 0.5942, 0.9544], ["O", 0.5945, 0.1151, 0.9677], ["O", 0.3424, 0.724, 0.7977], ["O", 0.5011, 0.5464, 0.5734], ["O", 0.3948, 0.7722, 0.698], ["O", 0.4325, 0.906, 0.6299], ["O", 0.7859, 0.4968, 0.9344], ["O", 0.8587, 0.4961, 0.5924], ["O", 0.2362, 0.6739, 0.8746], ["O", 0.4029, 0.3889, 0.9749], ["O", 0.8356, 0.37, 0.5191], ["Sc", 0.709, 0.8738, 0.5748], ["Sc", 0.7402, 0.7561, 0.6848], ["Sc", 0.2016, 0.5059, 0.6463], ["O", 0.3913, 0.5215, 0.8135], ["O", 0.0163, 0.1197, 0.7595], ["O", 0.6853, 0.9745, 0.5337], ["O", 0.6458, 0.4121, 0.6729], ["O", 0.1419, 0.0747, 0.9028], ["Sc", 0.6076, 0.5259, 0.7157], ["O", 0.851, 0.8712, 0.6824], ["Sc", 0.9866, 0.9459, 0.8245], ["O", 0.2904, 0.5542, 0.7024], ["Ta", 0.944, 0.5867, 0.8434], ["Ta", 0.4384, 0.834, 0.5788], ["O", 0.2603, 0.9468, 0.7486], ["O", 0.1777, 0.73, 0.7488], ["Sc", 0.3838, 0.6436, 0.6674], ["O", 0.3801, 0.2787, 0.6702], ["O", 0.5719, 0.7823, 0.5714], ["O", 0.2524, 0.3115, 0.5644], ["O", 0.8365, 0.0447, 0.7221], ["O", 0.782, 0.0393, 0.89], ["O", 0.9869, 0.6683, 0.7261], ["O", 0.2893, 0.1755, 0.8441], ["Sc", 0.6237, 0.8885, 0.7716], ["O", 0.5772, 0.1636, 0.8832], ["O", 0.0782, 0.5941, 0.8118], ["Ta", 0.0721, 0.1488, 0.6613], ["O", 0.8596, 0.8064, 0.9548], ["O", 0.0171, 0.0561, 0.5362], ["O", 0.4137, 0.7127, 0.6136], ["O", 0.409, 0.5409, 0.9015], ["Sc", 0.775, 0.5095, 0.6449], ["O", 0.5177, 0.5714, 0.6647], ["O", 0.7693, 0.2817, 0.9226], ["O", 0.9931, 0.6738, 0.8818], ["O", 0.6237, 0.3414, 0.8117], ["Sc", 0.3221, 0.239, 0.6144], ["Sc", 0.8559, 0.9011, 0.742], ["Sc", 0.6284, 0.0328, 0.9149], ["O", 0.6426, 0.6668, 0.9812], ["O", 0.8375, 0.3542, 0.6466], ["Sc", 0.7389, 0.6654, 0.7981], ["O", 0.8999, 0.6825, 0.7995], ["O", 0.0771, 0.8502, 0.9469], ["O", 0.5603, 0.3977, 0.5244], ["O", 0.7223, 0.6035, 0.6929], ["O", 0.5901, 0.5762, 0.8367], ["Sc", 0.4815, 0.6545, 0.8036], ["O", 0.0418, 0.4656, 0.7307], ["O", 0.1315, 0.0593, 0.6945], ["O", 0.6167, 0.1725, 0.5241], ["O", 0.3362, 0.1448, 0.7412]]}, "definitions": "The barrier for holes is the channel's valence edge less the insulator's, and that for electrons is the insulator's conduction edge less the channel's. By our own rule, the glass's valence edge passes over one filled level for every 20 anions, which in oxides usually puts it 0.2 to 0.7 eV under the highest, and with nitrogen can put it further. Its conduction edge passes over up to as many empty levels that are spread over fewer than ten atoms.", "notes_on_the_results": {"caveats": ["The channel has next to no gap in this calculation, and any that the real one has would lower the barrier for electrons."]}, "run_times": ["r²SCAN and HSE06 on the channel's crystal in our DFT code (8 atoms): 59 s on 16 vCPUs (AMD EPYC).", "melt, quench and vibrations of the glass with PET-MAD, 6 runs (108 atoms): 968 to 3,310 s each on 4 vCPUs (AMD EPYC, Intel Xeon).", "r²SCAN relaxation of the glass in our DFT code, 6 runs (108 atoms): 245 to 1,300 s each on 16 vCPUs (AMD EPYC, Intel Xeon).", "levels of the glass in our DFT code, once with HSE06 and twice with dielectric-dependent PBE0, 6 runs (108 atoms): 256 to 630 s each on 16 vCPUs (AMD EPYC, Intel Xeon).", "melt and quench of the insulator on the channel with PET-MAD, 10 runs (278 atoms): 1,258 to 1,585 s each on 16 vCPUs (AMD EPYC).", "r²SCAN relaxation of the stack in our DFT code, 10 runs (278 atoms): 503 to 849 s each on 16 vCPUs (AMD EPYC, Intel Xeon)."]}